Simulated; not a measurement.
{"formula": "Co4AmO8", "space_group": "C2/m", "property": "plasma frequency and Fermi velocity", "method": {"name": "r²SCAN+U (U = 2.3 eV on Co)", "program": "The DFT code and BoltzTraP2 26.3.1", "known_error": "In our tests on 28 metals, its plasma frequencies missed the measured ones by 13% in the median and were mostly too high, most of all in the magnets Fe and FeSn, at 1.7 and 2.6 times the measured."}, "notes": ["BoltzTraP2 interpolated the bands from 1079 irreducible k-points. The sums over the Fermi surface are at 300 K, without spin–orbit coupling. The plasma frequency is Drude's, unscreened. All electrons are taken to have one mean free path λ, which isn't calculated. Correlations that make electrons heavier are left out.", "In reality an actinide's 5f bands are much changed by spin–orbit coupling and by correlation, which are left out, so these figures are only a rough guide wherever those bands reach the Fermi level.", "These figures depend on the U, and this method can leave a real Mott insulator metallic.", "These are the figures of the magnetic order that is given, and can change much with that order.", "The remaining notes are on the crystal's structure and ground state.", "Nearly all the compounds of Am from which the hull is built are copies of like elements' compounds, so a missing competing phase is likelier than usual.", "A partly filled 5f shell has several states in r²SCAN, and a calculation can end in one that is up to 0.1 eV per atom above the lowest, with another gap and another ranking of the magnetic orders. In our tests against measurement, r²SCAN bound trivalent americium too weakly, by about 0.8 eV for each Am atom, and tetravalent by 0.4. So it can make americium divalent where it really isn't.", "The ground state's moments on americium are the spins alone, without the orbital moments that spin–orbit coupling brings. In trivalent americium, the usual kind, the orbital moment cancels the spin, so americium may really have no moment.", "r²SCAN puts the filled 5f levels of americium too high and the empty ones too low, which can close a gap, and then makes its magnetic order unreliable.", "r²SCAN+U can choose the wrong magnetic order, or give one to a crystal that really has none."], "caution": "The crystal's structure or ground state is in some doubt; see the notes after the results.", "values": {"plasma_frequency_eV": 0.59, "rms_fermi_velocity_1e5_m_per_s": 0.73, "resistivity_times_mean_free_path_1e-16_ohm_m2": 110, "lowest_plasma_frequency_eV": 0.51, "highest_plasma_frequency_eV": 0.63, "resistivity_times_mean_free_path_along_best_axis_1e-16_ohm_m2": 95.6, "resistivity_times_mean_free_path_along_worst_axis_1e-16_ohm_m2": 145, "spin_polarisation_of_current_percent": 98}, "structure": {"cell": {"a": 9.733, "b": 5.626, "c": 6.119, "beta": 120.51}, "sites": [["Co", "2a", 0, 0, 0], ["Co", "2b", 0, 0.5, 0], ["Co", "4e", 0.25, 0.25, 0], ["Am", "2c", 0, 0, 0.5], ["O", "4i", 0.2253, 0, 0.1839], ["O", "4i", 0.2711, 0, 0.8082], ["O", "8j", 0.0233, 0.2459, 0.8085]], "relaxed_in": "r²SCAN+U (U = 2.3 eV on Co)", "starting_structure": "a guess, made by putting other elements into another crystal's structure, with its cell estimated from like compounds, by learned potentials and a fit to DFT's volumes"}, "ground_state": {"method": "r²SCAN+U", "program": "dft", "energy_above_hull_meV_per_atom": 150, "magnetic_order": "ferromagnetic"}, "notes_on_the_results": {"notes": ["The plasma frequency is 0.63 eV at 19° from c, 0.62 along b and 0.51 at 19° from the normal to the bc plane, with a root mean square of 0.59.", "The resistivity times λ is 95.6 × 10⁻¹⁶ Ω m² along b, 99.9 at 12° from [10−1] and 145 at 17° from [101], with a harmonic mean of 110.", "The mean plasma frequency is 0.59 eV for the majority spin and 0.06 eV for the minority spin, which add in squares. In these sums the two spins have 0.28 and 0.00 states per eV and atom. With one relaxation time, the current's spin polarisation is 98%, in favour of the majority spin.", "The remaining notes are on the crystal's structure and ground state.", "The crystal's relaxation began in space group R-3m with 13 atoms in the primitive cell, and didn't keep that symmetry.", "The crystal comes out as a metal with its U, which suits insulators: a U favours moments, and an order of charges or orbitals that would open a gap can be missed.", "Spin–orbit coupling takes the ground state's density of states at the Fermi level from 0.33 to 0.26 per eV per atom."]}, "run_times": {"this_property": ["r²SCAN+U single point with band energies, 6 runs (13 atoms, 600 k-points, spin-polarised): from 95 s (bands at 165 k-points) to 3.4 min (bands at 400 k-points) on 16 vCPUs (Intel Xeon), summing to 15 min.", "BoltzTraP2, band interpolation and Boltzmann transport, 3 runs (13 atoms, 9 bands): from 3 s (165 irreducible k-points) to 8 s (1,079 irreducible k-points) on 4 vCPUs (AMD EPYC), summing to 15 s.", "Together these used 4.1 vCPU-hours."]}}